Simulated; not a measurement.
{"formula": "La3Ga2AlO9", "space_group": "P-3m1", "property": "Seebeck coefficient against doping and temperature", "of": {"carriers": "holes"}, "method": {"name": "Boltzmann equation at a constant relaxation time, on r²SCAN's bands with spin–orbit coupling", "program": "The DFT code and BoltzTraP2 26.3.1", "known_error": "In our only tests with gaps over 1 eV in r²SCAN, on three oxides and TiCoSb, whose gaps reach 2.2 eV, it fell short of all 14 measured coefficients, typically by a third."}, "notes": ["BoltzTraP2 interpolated the bands from 331 k-points that symmetry leaves distinct, and misses further points near the edges by about 4 meV.", "Each mass is that of one parabolic band with as many holes and the same conductivity or Seebeck coefficient.", "The values without an axis are for grains of all orientations side by side.", "While one sign of carrier conducts, the coefficient depends on how the relaxation time changes with energy, and not on its length. The second set of values has scattering in proportion to the density of states, which in doped crystals missed measurements by more, nearly always falling short, and sometimes had the wrong sign.", "Doping only moves the Fermi level in the static crystal's bands, which is crude at 10²¹ per cm³. Phonon drag and polarons are left out, and whether the crystal can be so doped or so heated isn't calculated.", "The remaining notes are on the crystal's structure and ground state.", "The gap in r²SCAN is typically 20 to 30% too narrow, by our tests."], "caution": "Some of these results are doubtful; see the notes after them.", "values": {"net_doping_per_cm3": [1e+18, 1e+19, 1e+20, 1e+21], "seebeck_coefficient_microvolt_per_K": {"300 K": [759, 561, 364, 179], "600 K": [849, 651, 453, 259], "900 K": [895, 697, 499, 302]}, "seebeck_coefficient_with_scattering_by_density_of_states_microvolt_per_K": {"300 K": [678, 480, 286, 118], "600 K": [791, 593, 396, 208], "900 K": [856, 658, 460, 268]}, "seebeck_coefficient_by_axis_microvolt_per_K": {"a": {"300 K": [761, 563, 366, 182], "600 K": [851, 653, 455, 261], "900 K": [897, 699, 500, 304]}, "c": {"300 K": [755, 557, 360, 174], "600 K": [845, 646, 448, 254], "900 K": [892, 694, 495, 299]}}, "conductivity_over_relaxation_time_1e18_per_ohm_m_s": {"300 K": [0.016, 0.16, 1.6, 15], "600 K": [0.013, 0.13, 1.3, 12], "900 K": [0.011, 0.11, 1.1, 11]}, "conductivity_over_relaxation_time_by_axis_1e18_per_ohm_m_s": {"a": {"300 K": [0.016, 0.16, 1.6, 15], "600 K": [0.013, 0.13, 1.3, 13], "900 K": [0.011, 0.11, 1.1, 11]}, "c": {"300 K": [0.016, 0.16, 1.6, 15], "600 K": [0.012, 0.12, 1.2, 12], "900 K": [0.01, 0.1, 1.0, 10]}}, "fermi_level_below_the_valence_band_top_eV": {"300 K": [-0.16, -0.1, -0.04, 0.04], "600 K": [-0.38, -0.26, -0.14, -0.02], "900 K": [-0.63, -0.45, -0.27, -0.09]}, "conductivity_mass_in_electron_masses": {"300 K": [1.8, 1.8, 1.8, 1.9], "600 K": [2.2, 2.2, 2.2, 2.3], "900 K": [2.6, 2.6, 2.6, 2.6]}, "seebeck_mass_in_electron_masses": {"300 K": [7.8, 7.8, 7.9, 8.0], "600 K": [7.8, 7.9, 7.9, 7.8], "900 K": [7.5, 7.5, 7.5, 7.5]}, "highest_power_factor_over_relaxation_time_1e10_W_per_m_K2_s": {"300 K": 49, "600 K": 82, "900 K": 98}, "doping_at_that_power_factor_per_cm3": {"300 K": 1e+21, "600 K": 1e+21, "900 K": 1e+21}, "seebeck_coefficient_at_that_power_factor_microvolt_per_K": {"300 K": 179, "600 K": 259, "900 K": 302}, "gap_of_these_bands_eV": 3.92}, "structure": {"cell": {"a": 5.44, "c": 6.664}, "sites": [["La", "1a", 0, 0, 0], ["La", "2d", "1/3", "2/3", 0.3326], ["Ga", "2d", "1/3", "2/3", 0.8289], ["Al", "1b", 0, 0, 0.5], ["O", "3e", 0.5, 0, 0], ["O", "6i", 0.1635, 0.8365, 0.6626]], "relaxed_in": "r²SCAN", "starting_structure": "a calculated one from the Alexandria database"}, "ground_state": {"method": "r²SCAN", "program": "dft", "energy_above_hull_meV_per_atom": 27, "magnetic_order": "none"}, "notes_on_the_results": {"notes": ["The bands have a gap of 3.92 eV, against a gap of 3.93 eV without spin–orbit coupling. r²SCAN puts empty f bands too low and filled ones too high, so these results would be unreliable if the narrow f bands of La lay near a band edge, which this calculation doesn't tell.", "Within 0.3 eV of their top, the valence bands have maxima at A (one valley, shared by 2 bands), at A (one valley, 0.02 eV lower), at K (2 valleys, 0.04 eV lower), at a point near k = (0.11, 0, 0.5) (6 valleys, 0.14 eV lower) and further off at other points. Here k is in the reciprocal axes of the conventional cell. Valleys with a barrier of under 15 meV between them count as one.", "The highest power factor is sought among the dopings of 10¹⁷ to 10²¹ per cm³ that give the coefficient the carriers' own sign, and leave the Fermi level within 0.5 eV of the gap. At 300, 600 and 900 K it is still rising at one of those limits."]}, "run_times": {"this_property": ["r²SCAN+SOC single point with band energies, 3 runs (15 atoms, 72 k-points): from 13 s (bands at 133 k-points) to 36 s (bands at 200 k-points) on 16 vCPUs, summing to 66 s.", "BoltzTraP2, band interpolation and Boltzmann transport (15 atoms, 26 bands, 331 irreducible k-points): 6 s on 4 vCPUs (AMD EPYC).", "BoltzTraP2, band interpolation and search for valleys (15 atoms, 26 bands, 331 irreducible k-points): 3 s on 4 vCPUs (AMD EPYC).", "Together these used 18 vCPU-minutes."]}}